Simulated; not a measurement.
{"formula": "BaGaF5", "space_group": "P2_12_12_1", "property": "point defect", "of": {"defect": "Sn on Ga's site"}, "method": {"name": "r²SCAN supercell at one k-point, searched from several starting structures in PBEsol, corrected for its size, and set against HSE06's band edges", "program": "VASP 6.6.1, with our DFT code for the band edges and the permittivity, and pydefect 0.10.1 for the correction"}, "notes": ["Charges from +1 to −1 were calculated, in a supercell of 112 atoms whose images lie 11.4 Å apart. There, at one mean-value k-point, away from Γ, VASP relaxed eleven defect structures with PBEsol, and then, with r²SCAN, the best at each charge that the defect held. A relaxation stops, often at its first step in the second functional, once it is predicted to gain under 4 meV more in the first or 8 meV in the second, and that gain is counted. One that runs out of steps may have up to 50 meV left. The size correction (after Kumagai and Oba) uses a static permittivity of 8.8 to 9.1 by axis.", "The remaining notes are on the crystal's structure and ground state.", "The gap of a halide in r²SCAN is typically 25 to 35% too narrow, by our tests."], "caution": "Some of these results are doubtful; see the notes after them.", "structure": {"cell": {"a": 4.93, "b": 5.679, "c": 13.933}, "sites": [["Ba", "4a", 0.2243, 0.1561, 0.1586], ["Ga", "4a", 0.1802, 0.1428, 0.4152], ["F", "4a", 0.0158, 0.8619, 0.002], ["F", "4a", 0.0356, 0.8945, 0.4846], ["F", "4a", 0.1189, 0.648, 0.1701], ["F", "4a", 0.1612, 0.0731, 0.8295], ["F", "4a", 0.1905, 0.6018, 0.8447]], "relaxed_in": "r²SCAN", "starting_structure": "a measured one from the Crystallography Open Database"}, "values": {"host_band_gap_eV": 8.54, "stable_charges": [1, -1], "transition_levels": [{"charges": "+1/-1", "above_valence_band_eV": 5.75, "below_conduction_band_eV": 2.79}], "formation_energy_with_fermi_level_at_valence_band_top_eV": {"+1": -4.35, "0": 1.56, "-1": 7.15}, "formation_energy_with_fermi_level_in_mid_gap_eV": -0.08, "growth_for_these_energies": {"favours_the_defect": "most", "chemical_potentials_from_elements_at_0_K_eV": {"Sn": -0.27, "Ga": -1.48}, "in_equilibrium_with": ["solid BaSnF₄ from the Materials Project", "solid BaSnF₆ from the Materials Project"]}, "capture_of_a_carrier": {"charge_before": -1, "captures": "hole", "zero_phonon_line_eV": 5.59, "relaxation_energy_eV": 1.95, "mean_phonon_energy_meV": 44, "huang_rhys_factor": 44.6, "classical_barrier_to_nonradiative_capture_eV": 1.7, "emission_peak_if_radiative_eV": 3.65, "emission_width_at_300_K_eV": 0.83}}, "ground_state": {"method": "r²SCAN", "program": "our DFT code", "energy_above_hull_meV_per_atom": 0, "magnetic_order": "none"}, "notes_on_the_results": {"notes": ["Aligned by the mean electrostatic potential, HSE06's valence-band top lies 1.07 eV below r²SCAN's, and its conduction-band bottom 0.39 eV above r²SCAN's, whose gap is 7.08 eV with the supercell's settings. Unless it is said below, a deep level stays put while those edges move, so its depth changes by that edge's shift.", "The level (+1/−1) takes more than one electron at once (negative U), and there the charge 0 lies 0.16 eV higher.", "At a charge of +1, it has 6 F at 1.97 to 2.00 Å, where Ga had 6 F at 1.85 to 1.95 Å. At a charge of −1, it has 6 F at 2.19 to 2.53 Å, where Ga had 6 F at 1.85 to 1.95 Å, and lies 0.4 Å off the site, and one F atom has moved 0.9 Å away from the defect's site.", "At a charge of −1 the defect can capture a hole from the valence-band top, which frees 5.59 eV. The atoms then move, by 4.2 amu^½ Å in mass-weighted distance, and give 1.95 eV to phonons, so the emission peaks at 3.65 eV. Of that relaxation, 0.52 eV is the correction for the cell's size, mostly for the ions' polarisation beyond it. The motion and its forces are only those within the cell. By the forces that set off that motion, the phonons' mean energy is 44 meV, and so the Huang–Rhys factor is 45. That makes the band 0.69 eV wide at half its height in the cold, and 0.83 eV at 300 K. The two states' parabolas cross 1.7 eV up, which is the classical barrier to capture without light. Any error in HSE06's gap passes into these energies. This capture is at the level (0/−1), 5.59 eV above the valence-band top and 2.94 eV below the conduction-band bottom. That isn't among the levels above, since the state at a charge of 0 misses being stable by 0.16 eV where it comes nearest. In that state, with one unpaired electron and 51% of the atoms' spin on one Sn, it has 6 F at 2.07 to 2.27 Å, where Ga had 6 F at 1.85 to 1.95 Å. Stiff modes rule the phonons' mean energy, so the Huang–Rhys factor is a lower bound. The hole is taken from its band's edge, though by this method it first traps itself in this crystal, by 1.90 eV, which would lower the zero-phonon line by as much. In our tests in GaN, this method's emission peaks were 0.15 to 0.9 eV too low.", "F₂ is taken as no richer than at 1000 K and 1 bar, and all else is at 0 K. With the Fermi level less than 4.35 eV above the valence-band top, or less than 1.39 eV below the conduction-band bottom, its energy is below zero, so it would form until it had pushed the Fermi level back.", "Only the nearest neighbours are listed, so longer bonds may be left out. HSE06 often makes so wide a gap too narrow, by a few tenths of an eV or, in the widest, by over 2 eV, so levels may lie further from one edge or both than is given, and one just inside the true gap may be missed. The edges' error also passes into the formation energies of charged states, and of those with a shallow or localised carrier.", "The remaining notes are on the crystal's structure and ground state.", "Learned potentials relaxed some other structures of this formula and put them higher, and DFT didn't calculate them, so one may still be lower."], "on_the_method": {"known_error": "Twenty donors' levels were 0.15 eV from measured ones on average, but the seven deeper than 0.1 eV were 0.4 off and the worst 1.4; formation energies were 0.5 eV off for Schottky and Frenkel pairs, nearly all in halides, and a like calculation of neutral oxygen vacancies was 0.8 eV off."}}, "run_times": {"this_property": ["Our DFT code, r²SCAN single point (28 atoms, 24 k-points): 24 s on 4 vCPUs (AMD EPYC).", "Our DFT code, HSE06 single point with band energies (28 atoms, 18 k-points, bands at 1 k-point): 2.1 min on 16 vCPUs (AMD EPYC).", "Our DFT code, r²SCAN single point with band energies (28 atoms, 64 k-points, bands at 4 k-points): 36 s on 4 vCPUs (AMD EPYC).", "Our DFT code, r²SCAN DFPT Γ-point phonons, permittivity and Born charges with their ground state (28 atoms, 24 k-points, further k-points of its own for the field's response): 1.9 min on 16 vCPUs (AMD EPYC).", "pydefect, finite-size charge corrections, 11 runs: 2 to 4 s each on 4 vCPUs, summing to 35 s.", "Its runs, timed or not, include those on the perfect crystal, and any on an element, but not those behind its hull of competing phases."]}}